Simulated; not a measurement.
{"formula": "MgCdTe2", "space_group": "Pmn2_1", "property": "point defect", "of": {"defect": "Li on Cd's site"}, "method": {"name": "r²SCAN+rVV10 supercell at one k-point, searched from several starting structures in PBEsol, corrected for its size, and set against HSE06's band edges", "program": "VASP 6.6.1, with our DFT code for the band edges and the permittivity, and pydefect 0.10.1 for the correction", "known_error": "Twenty-four acceptors' levels were 0.26 eV from measured ones on average, and mostly too deep; formation energies were 0.5 eV off for Schottky and Frenkel pairs, nearly all in halides, and a like calculation of neutral oxygen vacancies was 0.8 eV off."}, "notes": ["Charges from +1 to −1 were calculated, in a supercell of 48 atoms whose images lie 10.9 Å apart. There, at one mean-value k-point, away from Γ, VASP relaxed eight defect structures with PBEsol, and then, with r²SCAN+rVV10, the best at each charge that the defect held. A relaxation stops, often at its first step in the second functional, once it is predicted to gain under 4 meV more in the first or 8 meV in the second, and that gain is counted. One that runs out of steps may have up to 50 meV left. The size correction (after Kumagai and Oba) uses a static permittivity of 8.4 to 8.8 by axis.", "Only the nearest neighbours are listed, so longer bonds may be left out.", "The remaining notes are on the crystal's structure and ground state.", "The gap in r²SCAN+rVV10 is typically 20 to 30% too narrow, by our tests.", "With spin–orbit coupling a gap in r²SCAN+rVV10 is usually too narrow, so it needn't be nearer the real one than the gap without."], "caution": "Some of these results are doubtful; see the notes after them.", "values": {"stable_charges": null, "transition_levels": null, "formation_energy_with_fermi_level_at_valence_band_top_eV": null, "formation_energy_with_fermi_level_in_mid_gap_eV": null}, "structure": {"cell": {"a": 4.587, "b": 7.908, "c": 7.498}, "sites": [["Mg", "2a", 0, 0.0815, 0], ["Cd", "2a", 0, 0.4142, 0.4996], ["Te", "2a", 0, 0.0777, 0.372], ["Te", "2a", 0, 0.4134, 0.8768]], "relaxed_in": "r²SCAN+rVV10", "starting_structure": "a calculated one from the Alexandria database"}, "ground_state": {"method": "r²SCAN+rVV10", "program": "our DFT code", "energy_above_hull_meV_per_atom": 3, "magnetic_order": "none"}, "notes_on_the_results": {"notes": ["The band edges are HSE06's, by our DFT code, 2.4 eV apart. Aligned by the mean electrostatic potential, HSE06's valence-band top lies 0.25 eV below r²SCAN+rVV10's, and its conduction-band bottom 0.11 eV above r²SCAN+rVV10's, whose gap is 2.00 eV with the supercell's settings. These values leave out spin–orbit coupling, which narrows the ground state's gap by 0.22 eV. Unless it is said below, a deep level stays put while those edges move, so its depth changes by that edge's shift.", "The defect's levels aren't settled, since at a charge of +1 the whole cell rearranged. Started from the same rearrangement, the perfect supercell gains nothing that matters in PBEsol, so the rearrangement is the defect's own, and reaches too far for this cell.", "The study goes on without counting those runs of the defect, so none of the numbers below is settled. That leaves no calculated state at a charge of +1, though one there may be stable. It may lie far lower, so any formation energy below may be far too high, and any charge beyond those that were calculated is a guess. As the Fermi level rises through the gap, the defect's charge goes from 0 to −1. (0/−1) lies 0.28 eV above the valence-band top and 2.07 eV below the conduction-band bottom: its hole traps itself on a single Te (one with 2 Cd, 1 Li and 1 Mg neighbours). That comes from the closed shell's own orbital, counted from the band edge, which avoids the self-interaction that spreads such a carrier. This level moves with that edge, so HSE06's shift is no part of its depth.", "At a charge of −1, it has 4 Te at 2.75 Å, where Cd had 4 Te at 2.83 Å. At a charge of 0 the defect has the trapped hole. 53% of its orbital is on one Te, with 7% on another Te, 4.4 Å away. The first Te's bond to Mg, of 2.75 Å, lengthens by 0.07 Å, its bond to Li, of 2.75 Å, lengthens by 0.48 Å, and its 2 bonds to Cd, of 2.80 Å, lengthen by 0.07 Å. The Te moves 0.35 Å relative to those neighbours.", "Formation energy, not settled: 0.13 eV with the Fermi level in mid-gap (1.02 eV at the valence-band top and −1.05 eV at the conduction-band bottom), under the conditions of growth that favour the defect most, with chemical potentials, counted from the elements at 0 K, of −1.72 eV for Li and −0.95 eV for Cd, in equilibrium with solid CdTe from the Materials Project, solid MgTe from the Materials Project, solid Li₂Te from the Materials Project and solid MgTe₂ from the Materials Project. Where the energy is below zero, the defect would form until it had moved the Fermi level. These energies put the crystal 3 meV per atom above its competing phases of other formulas, which is within the functional's error, so it is taken as level with them, which narrows the chemical potentials' range or fixes them.", "At a charge of 0 the defect can capture an electron from the conduction-band bottom, which frees 2.07 eV. Its luminescence isn't settled, since its levels aren't, so these numbers are only for information. The atoms then move, by 4.8 amu^½ Å in mass-weighted distance, and give 0.37 eV to phonons, so the emission peaks at 1.70 eV. Of that relaxation, 0.06 eV is the correction for the cell's size, mostly for the ions' polarisation beyond it. The motion and its forces are only those within the cell. By the forces that set off that motion, the phonons' mean energy is 21 meV, and so the Huang–Rhys factor is 18. That makes the band 0.21 eV wide at half its height in the cold, and 0.33 eV at 300 K. The two states' parabolas cross 1.9 eV up, which is the classical barrier to capture without light. Any error in HSE06's gap passes into these energies.", "At a charge of +1 at least one starting structure didn't settle, or rearranged the whole cell, and is left out.", "These further numbers aren't settled. A state at a charge of +1 isn't counted, since the whole cell rearranged. If it is counted, then by r²SCAN+rVV10's own states, at +1 and −1, without the trapped one, the uncounted state at a charge of +1 misses being stable by 0.34 eV.", "Another form of this crystal is 1 meV per atom lower, so this one may be unstable to a distortion that this supercell can't hold."]}, "run_times": {"this_property": ["Our DFT code, r²SCAN single point, 2 runs (8 atoms): 7 s (45 k-points) and 14 s (144 k-points) on 4 vCPUs (AMD EPYC).", "Our DFT code, r²SCAN single point with band energies, 2 runs (8 atoms, 45 k-points): 6 s (bands at 4 k-points) and 11 s (bands at 48 k-points) on 4 vCPUs (AMD EPYC).", "Our DFT code, HSE06 single point with band energies (8 atoms, 45 k-points, bands at 2 k-points): 65 s on 16 vCPUs (AMD EPYC).", "Our DFT code, r²SCAN single point with band energies (8 atoms, 72 k-points, bands at 4 k-points): 13 s on 4 vCPUs (AMD EPYC).", "Our DFT code, r²SCAN DFPT Γ-point phonons, permittivity and Born charges with their ground state (8 atoms, 54 k-points, further k-points of its own for the field's response): 58 s on 16 vCPUs (AMD EPYC).", "pydefect, finite-size charge corrections, 12 runs: 2 to 4 s each on 4 vCPUs (AMD EPYC), summing to 30 s.", "Its runs, timed or not, include those on the perfect crystal, and any on an element, but not those behind its hull of competing phases."]}}